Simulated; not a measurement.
{"formula": "Rh2CoGa", "space_group": "P4/mmm", "property": "magnetocrystalline anisotropy and orbital moments", "method": {"name": "r²SCAN with spin–orbit coupling, in the projected form, by second variation, summed by tetrahedra", "program": "dft", "known_error": "On 20 ferromagnetic metals in our tests, given their measured structures and orders, it had the measured easy direction for 16 and the anisotropy constant within a factor of two for 10, but another order can reverse its sign. r²SCAN has no unique form for spins that can tilt. On 60 random magnets with small cells, in the DFT code but with smearing, older PAW data and coarser k-meshes, the spin–orbit part in its multicollinear form, which we trust less, differed from the projected form's by a median of 21%, and had the other sign for 6. In the projected form, second variation came within 10% of self-consistent runs for 56 of the 58 of those that had both."}, "notes": ["The anisotropy is for 0 K, and includes the dipolar energy. We haven't tested the orbital moments against measurements.", "The remaining notes are on the crystal's structure and ground state.", "r²SCAN puts the magnetic metals Cr, Fe and Co too low in energy beside many of their compounds, so one that has been made can seem unstable, most of all where that element is among its competing phases.", "r²SCAN can give a metal moments that are too large, or that the real one lacks, and can choose the wrong order."], "structure": {"cell": {"a": 4.214, "c": 2.992}, "sites": [["Rh", "2e", 0, 0.5, 0.5], ["Co", "1a", 0, 0, 0], ["Ga", "1c", 0.5, 0.5, 0]], "relaxed_in": "r²SCAN", "starting_structure": "a calculated one from the Alexandria database"}, "values": {"anisotropy_constant_MJ_per_m3": -1.14, "anisotropy_energy_meV_per_magnetic_atom": -0.38, "easy_plane_at_right_angles_to": "c", "direction_is_clear_of_the_k_point_error": true, "field_that_turns_it_out_of_the_plane_T": 4.2, "spin_magnetisation_T": 0.68, "orbital_moments_μB": {"spins along c": {"Rh": 0.037, "Co": 0.064}, "spins along a": {"Rh": 0.027, "Co": 0.077}}}, "ground_state": {"method": "r²SCAN", "program": "dft", "energy_above_hull_meV_per_atom": 5, "magnetic_order": "ferromagnetic"}, "notes_on_the_results": {"notes": ["Spin–orbit coupling is added to the collinear state by second variation. In r²SCAN the spin moments within atomic spheres are Rh 0.47, Co 2.29 μB. The magnetic atoms are taken to be those of Co.", "The spins lie in the plane at right angles to c. Along c they cost 0.379 meV per magnetic atom more, so K = −1.14 MJ/m³, to within about 0.10 from the k-points and how they are summed.", "In meV per magnetic atom, the energy along a less that along c is made of −0.332 from spin–orbit coupling in second variation with smearing, −0.069 from removing the smearing and +0.022 from the dipolar fields between the atoms (without a sample's shape). Half the change in each element's spin–orbit energy is Rh −0.059, Co −0.247, Ga −0.007. That splits what two elements cause together equally between them, and would add up to the first part if second order were exact.", "Orbital moments are means over a site's atoms, projected on orthogonalised (Löwdin) atomic orbitals, in second variation, and positive where parallel to the atom's spin.", "As a magnet it has no easy axis, and so no magnetic hardness.", "The dipolar part is summed over the spin density of the run without spin–orbit coupling. It leaves out each atom's field on itself, taking an atom to be all the points that lie nearest to it.", "In its projected form, r²SCAN sees the spin density only along the direction that is being tested, so a tilt of the spins away from that direction has no exchange field.", "The finest k-mesh has 18,522 points. The directions' energies are summed on it by tetrahedra, which have no smearing but converge more slowly with the k-mesh. The density, the spin and orbital moments and the elements' shares have a Gaussian smearing of 0.1 eV. The PAW data and the cutoff, of 561 eV, are the defaults of the DFT code."]}, "run_times": {"this_property": ["r²SCAN single point (4 atoms, 686 k-points, spin-polarised): 14 s on 4 vCPUs (Intel Xeon).", "NumPy and SciPy, dipolar sum over the spin density: 2 s on 4 vCPUs (Intel Xeon).", "r²SCAN single point with force-theorem magnetic anisotropy, continued from the converged state, 2 runs (4 atoms, 686 k-points, spin-polarised): 80 s (5,488-point k-mesh for the non-self-consistent bands) and 3.2 min (18,522-point k-mesh for the non-self-consistent bands) on 4 vCPUs (Intel Xeon).", "Together these used 19 vCPU-minutes."]}}